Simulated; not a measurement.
{"formula": "LiHgSBr", "space_group": "Pmma", "property": "effective masses", "method": {"name": "r²SCAN+rVV10 without spin–orbit coupling or phonons, as the bare bands' conductivity masses, averaged over each edge's carriers at 300 K", "program": "The DFT code and BoltzTraP2 26.3.1", "known_error": "In our tests against HSE06 with spin–orbit coupling, r²SCAN's mean masses were 8% off for the electrons of 12 semiconductors and 13% off for the holes of nine, which were mostly too light."}, "notes": ["The layers lie in the ab plane.", "A carrier's mass is the harmonic mean over directions.", "The distance to the next band is the least at one k-point, among the states within 0.1 eV of the edge.", "Spin–orbit coupling on its heavy atoms can change the masses markedly.", "The remaining notes are on the crystal's structure and ground state.", "The gap in r²SCAN+rVV10 is typically 20 to 30% too narrow, by our tests."], "values": {"electron_mass_mₑ": 0.41, "electron_masses_by_direction_mₑ": {"along c": 0.32, "along a": 0.39, "along b": 0.6}, "electron_mass_within_layers_mₑ": 0.47, "electron_density_of_states_mass_mₑ": 0.41, "effective_density_of_conduction_states_at_300_K_per_cm3": 6.5e+18, "conduction_bottom_at": "Γ", "distance_to_the_next_conduction_band_eV": 0.62, "hole_mass_mₑ": 2.2, "hole_masses_by_direction_mₑ": {"along b": 1.7, "along a": 1.8, "along c": 5.0}, "hole_mass_within_layers_mₑ": 1.8, "hole_density_of_states_mass_mₑ": 3.7, "effective_density_of_valence_states_at_300_K_per_cm3": 1.8e+20, "valence_top_at": "Γ", "distance_to_the_next_valence_band_eV": 0.0}, "structure": {"cell": {"a": 10.081, "b": 4.377, "c": 9.202}, "sites": [["Li", "4i", 0.0912, 0, 0.283], ["Hg", "2b", 0, 0.5, 0], ["Hg", "2f", 0.25, 0.5, 0.7234], ["S", "4j", 0.0161, 0.5, 0.7441], ["Br", "2e", 0.25, 0, 0.0565], ["Br", "2e", 0.25, 0, 0.4872]], "relaxed_in": "r²SCAN+rVV10", "starting_structure": "a calculated one, made by putting other elements into a structure from the Materials Project or the Crystallography Open Database and relaxing it with the learned potential PET-OMat"}, "ground_state": {"method": "r²SCAN+rVV10", "program": "dft", "energy_above_hull_meV_per_atom": 38, "magnetic_order": "none"}, "run_times": {"this_property": ["r²SCAN+rVV10 single point with band energies, 6 runs (16 atoms, 24 k-points): from 9 s (bands at 32 k-points) to 38 s (bands at 320 k-points) on 16 vCPUs (Intel Xeon), summing to 2.2 min.", "BoltzTraP2, band interpolation and Boltzmann transport (16 atoms, 9 bands, 565 irreducible k-points): 10 s on 4 vCPUs (AMD EPYC).", "Together these used 36 vCPU-minutes."]}}